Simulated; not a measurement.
{"formula": "HfRh3B", "space_group": "Pm-3m", "property": "surface energy and work function", "of": {"face": "(1 1 1)", "terminations": ["B, with HfRh3 at 1.18 Å beneath it as cut", "HfRh3, with B at 1.18 Å beneath it as cut"]}, "method": {"name": "r²SCAN on a slab", "program": "dft", "known_error": "In our r²SCAN tests, work functions were 0.2 eV too low on average and up to 0.7 (37 faces of 16 crystals), and five elements' mean surface energies within 21% of measurement; compounds' are untested."}, "notes": ["The surface stress is rough: in our test on one face of a metal, it went from 0.8 to 1.9 N/m with the mesh and the thickness.", "The cut breaks 20.6 Hf–Rh (2.90 Å), 20.6 Rh–Rh (2.90 Å) and 10.3 Rh–B (2.05 Å) bonds per nm², for the two new faces together.", "The slab's two sides differ, so its energy and stress are their means, and any pair of numbers is in the order of the terminations.", "The slab is bare and stoichiometric. A learned potential (PET-OMat) chose its cut and starting positions, from which r²SCAN relaxed it, with its middle held. A reconstruction may have been missed, and no other thickness was tried.", "The values leave out spin–orbit coupling."], "caution": "The crystal's structure or ground state is in some doubt; see the notes after the results.", "structure": {"cell": {"a": 4.096}, "sites": [["Hf", "1a", 0, 0, 0], ["Rh", "3c", 0, 0.5, 0.5], ["B", "1b", 0.5, 0.5, 0.5]], "relaxed_in": "r²SCAN", "starting_structure": "a calculated one from the Materials Project", "slab": {"atoms": 30, "thickness_A": 14.2, "surface_cell": {"a": 5.79, "b": 5.79, "gamma": 60.0}}}, "values": {"mean_surface_energy_J_per_m2": 2.34, "work_function_eV": [4.81, 5.1], "mean_tensile_surface_stress_averaged_over_directions_N_per_m": 2.5, "outer_atoms_move_out_from_slab_middle_A": [{"B": 0.0}, {"Hf": -0.18, "Rh": -0.1}]}, "ground_state": {"method": "r²SCAN", "program": "dft", "energy_above_hull_meV_per_atom": 43, "magnetic_order": "none"}, "notes_on_the_results": {"notes": ["Another cut of this face gives 2.24 J/m².", "The remaining notes are on the crystal's structure and ground state.", "The ground state's bands, in r²SCAN, touch or overlap only slightly, and that functional can close a real gap."]}, "run_times": {"this_property": ["The learned potential PET-OMat, first guess at the structure, which DFT may not use (5 atoms): 7 s on 4 vCPUs (AMD EPYC).", "The learned potential PET-OMat, screening and relaxations of candidate slabs, 3 runs (at most 112 atoms): from 32 s (1 face) to 3.0 min (7 faces) on 16 vCPUs, summing to 4.2 min.", "r²SCAN relaxation in a fixed cell (20 atoms, 81 k-points, cell with vacuum, 5 steps): 43 s on 4 vCPUs (Intel Xeon).", "r²SCAN relaxation in a fixed cell (40 atoms, 45 k-points, cell with vacuum, 5 steps): 5 s on one H100 GPU.", "r²SCAN relaxation in a fixed cell, 4 runs (cell with vacuum): from 28 s (25 atoms, 63 k-points, 5 steps) to 81 s (60 atoms, 28 k-points, 6 steps) on 16 vCPUs (AMD EPYC), summing to 3.7 min.", "r²SCAN single point, 7 runs: from 19 s (5 atoms, 3,136 k-points) to 9.4 min (10 atoms, 1,680 k-points) on 4 vCPUs, summing to 13 min.", "r²SCAN single point, 5 runs (cell with vacuum): from 36 s (30 atoms, 100 k-points) to 1.9 min (60 atoms, 60 k-points) on 16 vCPUs, summing to 6.7 min.", "Together these used 4.8 vCPU-hours and 5 s of an H100.", "These runs were for 6 cuts of its faces together."]}}